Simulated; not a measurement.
{"title": "A matched pair for the selective deposition of Si: Si₃H₈, with no inhibitor, on bare Ge and on SiO₂", "precursor": "Si₃H₈ [trisilane]", "series": ["Selective deposition: Si₃H₈ [trisilane], with no inhibitor, on two surfaces. The first is each member in turn, and the second is amorphous SiO₂ with 4.1 OH per nm²", "Selective deposition: each precursor, with no inhibitor, on two surfaces. The first is bare Ge(100), with buckled dimers (p(2×2)), and the second is amorphous SiO₂ with 4.1 OH per nm²"], "method": "Plane-wave PAW DFT, on periodic slabs. Learned potentials quenched any glass and proposed the poses and paths, and r²SCAN+rVV10 refined the lowest, so it gives the structures, bond lengths and charges. The other functionals' energies are single points on those structures, with hybrids only where the slab has a gap. A lower pose or path may exist, and only a few sorts of first reaction were searched.", "known_errors": "Such calculations failed our test of whether they predict a measured selectivity. A kinetic rule, which we fixed beforehand, turned their energies into a call of growth on one surface, on the other, or with no selectivity. It was right for 22 of 50 published cases (44%), where always saying “no selectivity” is right for 25. Of the 25 selective cases it got 6 and had 3 backwards, and it called 9 of the other 25 selective. Where all the functionals agreed it was right for 19 of 38. On 24 further cases it got 11, as does that same guess. This tests the slabs, the energies and that rule together, and says nothing of any one energy's accuracy. The simpler comparisons of rates that are given here weren't tested themselves, and neither they nor the methods' agreement should be read as a forecast of whether or where a film grows. Each surface is one small, ideal patch, which is taken to stay as it is. A rate is that of the most reactive site that was found, however scarce, so a face with few such sites can seem as reactive as one with many. Steps, grain boundaries, dirt, later reactions, the precursor's decomposition in the gas and the growth of nuclei are left out, so a ratio of first steps' rates isn't a film's selectivity. This method's transition states missed our check against measurements: r²SCAN+rVV10 put 18 of 19, mostly of small molecules on silicon and metals, lower against the gas than experiments do, and was off by 0.38 eV on average (76% of their mean size, or 3.7 decades in a rate at 250 °C), and rev-vdW-DF2 by 0.30 eV (59%). A second check judged r²SCAN+rVV10's mean errors by pass marks that we fixed beforehand. Its measurements are mostly of small molecules, and its desorptions mostly of weakly bound ones, near 200 K. The 55 free-energy barriers to desorption from metals were 22% off, mostly too high, which passes, but is no better than guessing one value for all (rev-vdW-DF2 was 30% off, mostly too low, and misses). Without Au and Ag r²SCAN+rVV10's error is 32%, which would miss. The 31 on bare oxides and graphite were 18% off, which passes (rev-vdW-DF2 was 29% off, and misses). The 20 prefactors of desorption were 1.5 decades off, mostly too high, which only just passes, but is no better than guessing one value for all. The 16 free-energy barriers to a first reaction on metals were 26% off, mostly too low, which misses (rev-vdW-DF2 was 26% off, mostly too low, and misses). The 14 free-energy barriers to a layer's decomposition on metals were 51% off, mostly too high, which misses, and is no better than guessing one value for all (rev-vdW-DF2 was 50% off, and misses). The worst was four times too high, in a perfect layer that left its fragments no free site, and 3 more layers gave no value. The 10 chances that a precursor reacts at a collision were 4.2 decades off, too high in 8, which misses, and is no better than guessing one value for all (rev-vdW-DF2 was 4.0 decades off, too high in 8, and misses). About half of those references are our estimates from the dose that saturates a face, whereas the calculation is for its best site. The 12 chances that H₂ or CH₄ reacts at a collision with a metal were 1.6 decades off, too high in 12, which passes (rev-vdW-DF2 was 1.0 decades off, too high in 10, and passes). The 43 full layers' densities were 27% off, which misses. On metals the outcome was right for 42 of 43 molecules that react on heating, and 18 of 27 that leave whole, which misses. Another 5 of its slowest cases hadn't ended. No rate was checked for a precursor of Mo, Ru or Hf, on a native oxide, or for any precursor on a layer. The SiO₂ slab isn't in its lowest form. The values here count from the slab as it was prepared, unless they say otherwise.", "definitions": "Energies are electronic ones, in eV, with no zero-point term. A binding energy, a top and a reaction energy count from the surface and the molecule apart, and are negative where they lie lower. A reaction's top is its highest saddle, or what stands in for one, and its products may lie higher still. Its barrier is that top above the whole molecule's bound state, as it's given. No barrier was searched between that state and the gas or a path's start, so the desorption barrier is taken as the binding's size. A reaction's values are those of the site where its path was followed, and its product may lie lower at another. A table of the fastest reaction's rates takes each method's own fastest at each temperature. A star marks what is bound to the surface, and ·H a molecule or ligand that has taken up a hydrogen.", "rates": {"about": "Rates are by transition-state theory, from each named method's energies on r²SCAN+rVV10's structures, with a value for each temperature. The spread is the range of the methods' logarithms. rev-vdW-DF2 and optB88-vdW are close kin, so their agreement shows little. Gases are ideal, with their translation, rigid rotation, symmetry number and spin. Calculated vibrations are r²SCAN+rVV10's harmonic ones, of the whole molecule and of the surface's light atoms that it engages. A small imaginary one counts as real, and any under 50 cm⁻¹ is raised to that. Estimated vibrations come from a rule of ours, which turns a gas's rigid motions into soft vibrations and is fitted to calculated ones, so their prefactors are only typical ones. On 919 calculated states, most of them outside that fit, it misses the free energy's thermal part by 12% on average (about 13-fold in a rate at 280 °C), and by far more with bulky ligands, so it's shifted to match a like calculated state where there is one. Every site is taken to cover 0.2 nm², to match the calculated one, to ignore its neighbours and to trap each molecule that strikes it while it's empty. Desorption follows from that by detailed balance. “At once” marks a constant over kT/h, about 10¹³ s⁻¹, where this theory fails and no spread is given. A reaction's rate is how fast an unreacted site is converted for good, if that were its only reaction. A product can fall back until its by-product leaves, or until a further step uses it up, which is assumed to take a second. Only the time that a site spends unreacted is counted, so a rate can exceed that step's. The rate includes the wait for a molecule, so it can't exceed the collisions, and methods that all reach that limit may still differ on the barrier. Tunnelling, other conformers and a weakly bound molecule's free gliding are left out, so the spread isn't the whole error. These are single steps on an ideal face, and not rates of growth.", "celsius": [400, 500, 600], "pressures_Pa": {"precursor": 10}}, "surfaces": {"bare Ge": {"is": "bare Ge(100), with buckled dimers (p(2×2))", "note": "The p(2×2) buckling stands in for the real face's closely related c(4×2).", "slab's_band_edges_from_the_vacuum_eV": {"r²SCAN+rVV10": {"highest_filled": -5.0, "lowest_empty": -4.58}, "HSE06-D3(BJ)": {"highest_filled": -5.1, "lowest_empty": -4.34}}}, "SiO₂": {"is": "amorphous SiO₂ with 4.1 OH per nm²", "note": "This is one patch of 1.5 nm² of one glass, whose sites differ from each other and from other patches'. It has strained small rings, and hollows about 5 Å deep.", "slab's_band_edges_from_the_vacuum_eV": {"r²SCAN+rVV10": {"highest_filled": -8.15, "lowest_empty": -1.93}, "HSE06-D3(BJ)": {"highest_filled": -9.09, "lowest_empty": -1.75}}}}, "precursor_on_the_clean_surfaces": {"bare Ge": {"cell": "1.28 nm², 72 atoms before the gas, 2×2 k-points and 510 eV", "doubts": ["Scissions were searched for within a row of dimers. One across the trough between two rows is given only if a pose fell that way, and its top might be lower, as one molecule's was by 0.25 eV."], "whole_molecule": {"held_by": "one of its H, which bridges to the face's Ge", "shortest_distances_Å": {"its H to the face's Ge": 1.95}, "its_most_stretched_bond": "Si–H, by 5%", "binding_energy_eV": {"r²SCAN+rVV10": -0.78, "rev-vdW-DF2": -0.59, "optB88-vdW": -0.68, "HSE06-D3(BJ)": -1.1, "spread": "0.51 eV (65%)"}, "vibrations": "calculated", "desorption": {"log10_rate_constant_per_second": {"r²SCAN+rVV10": [12.9, "at once", "at once"], "rev-vdW-DF2": ["at once", "at once", "at once"], "optB88-vdW": ["at once", "at once", "at once"], "HSE06-D3(BJ)": [10.5, 11.5, 12.2]}}}, "fastest_reaction_by_r²SCAN+rVV10_at_500_C": {"equation": "Si₃H₈ → SiH(SiH₃)₂* + H*", "doubts": ["Some of these results are doubtful; see the notes after them."], "sort": "scission of its Si–H bond", "lengths_at_its_top_Å": {"Si–H, parting": 1.73, "Si–Ge, forming": 2.79, "H–Ge, forming": 1.7}, "barrier_eV": {"r²SCAN+rVV10": 0.49, "rev-vdW-DF2": 0.51, "optB88-vdW": 0.56, "HSE06-D3(BJ)": 0.66, "spread": "0.17 eV (35%)"}, "top_eV": {"r²SCAN+rVV10": -0.29, "rev-vdW-DF2": -0.09, "optB88-vdW": -0.12, "HSE06-D3(BJ)": -0.44, "spread": "0.35 eV (121%)"}, "reaction_energy_eV": {"r²SCAN+rVV10": -2.07, "rev-vdW-DF2": -1.66, "optB88-vdW": -1.74, "HSE06-D3(BJ)": -2.33, "spread": "0.67 eV (32%)"}, "vibrations": "calculated", "log10_prefactor_per_second_at_500_C": 13.3, "notes_on_the_results": {"doubts": ["By r²SCAN+rVV10 at 500 °C its product mostly falls back, so its rate rests on the assumed further step, and would be higher if that is quicker."]}}, "log10_rate_of_the_fastest_reaction_per_site_per_second": {"r²SCAN+rVV10": [1.2, -0.1, -1.5], "rev-vdW-DF2": [-1.2, -2.7, -3.2], "optB88-vdW": [-0.7, -2.2, -2.8], "HSE06-D3(BJ)": [2.3, 1.5, -0.1], "spread": [3.5, 4.2, 3.1]}, "other_reactions": [{"equation": "Si₃H₈ → Si₂H₅* + SiH₃*", "r²SCAN+rVV10": {"top_eV": 0.09, "reaction_energy_eV": -2.18}}, {"equation": "Si₃H₈ → SiH₂(SiH₃)* + SiH₃*", "r²SCAN+rVV10": {"top_eV": 0.14, "reaction_energy_eV": -2.1}, "notes_on_the_results": {"doubts": ["A path with a saddle 0.42 eV lower was passed over, for its poorer product or its other stages."]}}]}, "SiO₂": {"cell": "1.45 nm², 101 atoms before the gas, 1×1 k-points and 540 eV", "whole_molecule": {"held_by": "1 dihydrogen bond between its H and the face's H", "shortest_distances_Å": {"its H to the face's H": 1.86}, "binding_energy_eV": {"r²SCAN+rVV10": -0.65, "rev-vdW-DF2": -0.64, "optB88-vdW": -0.9, "HSE06-D3(BJ)": -0.85, "ωB97M-V": -0.73, "spread": "0.26 eV (40%)"}, "vibrations": "calculated", "desorption": {"log10_rate_constant_per_second": {"r²SCAN+rVV10": [13.1, "at once", "at once"], "rev-vdW-DF2": ["at once", "at once", "at once"], "optB88-vdW": [11.3, 12.0, 12.5], "HSE06-D3(BJ)": [11.6, 12.3, 12.8], "ωB97M-V": [12.5, 13.0, "at once"]}}}, "fastest_reaction_by_r²SCAN+rVV10_at_500_C": {"equation": "O–H* + Si₃H₈ → O–SiH(SiH₃)₂* + H₂", "sort": "exchange of its H with the face's O–H", "lengths_at_its_top_Å": {"O–H, parting": 1.18, "Si–H, parting": 1.75, "H–H, forming": 1.04, "Si–O, forming": 1.82}, "barrier_eV": {"r²SCAN+rVV10": 1.65, "rev-vdW-DF2": 1.61, "optB88-vdW": 1.69, "HSE06-D3(BJ)": 1.78, "ωB97M-V": 1.95, "spread": "0.34 eV (21%)"}, "top_eV": {"r²SCAN+rVV10": 1.0, "rev-vdW-DF2": 0.97, "optB88-vdW": 0.79, "HSE06-D3(BJ)": 0.93, "ωB97M-V": 1.21, "spread": "0.42 eV (42%)"}, "reaction_energy_with_the_by_product_in_the_gas_eV": {"r²SCAN+rVV10": -0.95, "rev-vdW-DF2": -0.97, "optB88-vdW": -1.23, "HSE06-D3(BJ)": -1.02, "ωB97M-V": -1.02, "spread": "0.28 eV (29%)"}, "desorption_barrier_of_the_by_product_eV": {"r²SCAN+rVV10": 0.04, "rev-vdW-DF2": 0.05, "optB88-vdW": 0.07, "HSE06-D3(BJ)": 0.06, "ωB97M-V": 0.05, "spread": "0.03 eV"}, "vibrations": "calculated", "log10_prefactor_per_second_at_500_C": 11.8}, "log10_rate_of_the_fastest_reaction_per_site_per_second": {"r²SCAN+rVV10": [-7.9, -7.0, -6.3], "rev-vdW-DF2": [-7.7, -6.8, -6.1], "optB88-vdW": [-6.4, -5.7, -5.1], "HSE06-D3(BJ)": [-7.4, -6.5, -5.9], "ωB97M-V": [-9.5, -8.4, -7.5], "spread": [3.1, 2.7, 2.4]}, "other_reactions": [{"equation": "O–H* + Si₃H₈ → O–SiH₂(SiH₃)* + SiH₄", "r²SCAN+rVV10": {"top_eV": 1.2, "reaction_energy_with_the_by_product_in_the_gas_eV": -1.09}}]}}, "comparison": {"about": "These are calculated steps on ideal slabs, and no forecast of whether or where a film grows, even where the methods agree. A rule that we built on such steps called 22 of 50 published cases of selective deposition rightly (44%), where always saying “no selectivity” gets 25. What follows comes from the same states as the rates above. The precursor's uptake is how often an empty site gains it for at least a second. Where the bound molecule stays that long, every collision is assumed to count, less any that a calculated saddle before that state turns back. Otherwise it's the collisions times the chance of its likeliest reaction that leaves its central atom there. It has a range where a product can fall back or carry that atom off, or where the whole molecule, if it ignored its neighbours, would fill most sites but leaves within a second, as the further step that uses that state up takes a second or no time. Where r²SCAN+rVV10 has a by-product leave within that second, its calculated exit is the further step, and gives no range.", "log10_of_the_precursor's_uptake_on_bare Ge_over_that_on_SiO₂": {"r²SCAN+rVV10": [9.1, "6.9 to 8.1", "4.8 to 7.2"], "rev-vdW-DF2": [6.4, "4.1 to 6.5", "2.9 to 5.8"], "optB88-vdW": [5.7, "3.5 to 5.6", "2.3 to 5.0"], "HSE06-D3(BJ)": [9.7, 8.0, "5.8 to 7.6"], "spread": [4.0, 4.5, 3.5]}, "at_500_C": "By r²SCAN+rVV10, on bare Ge the precursor is taken up by reacting (Si₃H₈ → SiH(SiH₃)₂* + H*), at about 10^0 s⁻¹, or at about 10^1 s⁻¹ if that product, which can fall back, is used up at once. On SiO₂ the precursor is taken up by reacting (O–H* + Si₃H₈ → O–SiH(SiH₃)₂* + H₂), at about 10^-7 s⁻¹. Its calculated uptake is at least tenfold faster on bare Ge by all 4 methods."}, "run_times": {"about": "Measured hours of all the calculations that this pair draws on, most of which other records share. A card is a GPU.", "programs": ["dft", "dft", "PET-MAD-S 1.6.0", "simple-dftd3 1.7"], "r²SCAN+rVV10": {"core_hours": 279.15}, "rev-vdW-DF2": {"core_hours": 17.81}, "optB88-vdW": {"core_hours": 16.0}, "HSE06-D3(BJ)": {"core_hours": 84.35}, "ωB97M-V": {"core_hours": 48.99, "card_hours": 0.01}, "searches, and other runs": {"core_hours": 79.72, "card_hours": 0.13}}}